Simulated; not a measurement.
{"formula": "La2FeCoSi2", "space_group": "P-4m2", "property": "magnetocrystalline anisotropy and orbital moments", "method": {"name": "r²SCAN with spin–orbit coupling, in the projected form, by second variation, summed by tetrahedra", "program": "dft", "known_error": "On 20 ferromagnetic metals in our tests, given their measured structures and orders, it had the measured easy direction for 16 and the anisotropy constant within a factor of two for 10, but another order can reverse its sign. r²SCAN has no unique form for spins that can tilt. On 60 random magnets with small cells, in the DFT code but with smearing, older PAW data and coarser k-meshes, the spin–orbit part in its multicollinear form, which we trust less, differed from the projected form's by a median of 21%, and had the other sign for 6. In the projected form, second variation came within 10% of self-consistent runs for 56 of the 58 of those that had both."}, "notes": ["In the calculated order, spins are opposed in all of the Co–Fe pairs at 2.88 Å and in none of the Co–Co pairs at 4.08 Å. The real crystal's pattern can be another.", "The anisotropy is for 0 K, and includes the dipolar energy. We haven't tested the orbital moments against measurements.", "The remaining notes are on the crystal's structure and ground state.", "r²SCAN puts the magnetic metals Cr, Fe and Co too low in energy beside many of their compounds, so one that has been made can seem unstable, most of all where that element is among its competing phases.", "r²SCAN can give a metal moments that are too large, or that the real one lacks, and can choose the wrong order."], "structure": {"cell": {"a": 4.076, "c": 7.288}, "sites": [["La", "2g", 0, 0.5, 0.3077], ["Fe", "1a", 0, 0, 0], ["Co", "1b", 0.5, 0.5, 0], ["Si", "2g", 0, 0.5, 0.8418]], "relaxed_in": "r²SCAN", "starting_structure": "a calculated one from the Open Quantum Materials Database"}, "values": {"anisotropy_constant_MJ_per_m3": 0.63, "anisotropy_energy_meV_per_magnetic_atom": 0.24, "easy_axis": "c", "direction_is_clear_of_the_k_point_error": true, "orbital_moments_μB": {"spins along c": {"Fe": 0.032, "Co": 0.048}, "spins along a": {"Fe": 0.045, "Co": 0.044}}}, "ground_state": {"method": "r²SCAN", "program": "dft", "energy_above_hull_meV_per_atom": 59, "magnetic_order": "ferrimagnetic", "kind_of_order_is_decided_in_this_method": false}, "notes_on_the_results": {"notes": ["Spin–orbit coupling is added to the collinear state by second variation. In r²SCAN the spin moments within atomic spheres are Fe 1.32, Co −1.03 μB. The magnetic atoms are taken to be those of Fe and Co.", "The easy axis is c. Spins at right angles to it, along a, cost 0.238 meV per magnetic atom more, so K = 0.63 MJ/m³, to within about 0.04 from the k-points and how they are summed.", "In meV per magnetic atom, the energy along a less that along c is made of +0.201 from spin–orbit coupling in second variation with smearing, +0.032 from removing the smearing and +0.006 from the dipolar fields between the atoms (without a sample's shape). Half the change in each element's spin–orbit energy is La +0.152, Fe +0.018, Co +0.027, Si −0.003. That splits what two elements cause together equally between them, and would add up to the first part if second order were exact.", "Orbital moments are means over a site's atoms, projected on orthogonalised (Löwdin) atomic orbitals, in second variation, and positive where parallel to the atom's spin.", "The dipolar part is summed over the spin density of the run without spin–orbit coupling. It leaves out each atom's field on itself, taking an atom to be all the points that lie nearest to it. With touching spheres as the atoms, it would be +0.004 meV per magnetic atom, in place of +0.006.", "In its projected form, r²SCAN sees the spin density only along the direction that is being tested, so a tilt of the spins away from that direction has no exchange field.", "The finest k-mesh has 10,935 points. The directions' energies are summed on it by tetrahedra, which have no smearing but converge more slowly with the k-mesh. The density, the spin and orbital moments and the elements' shares have a Gaussian smearing of 0.1 eV. The PAW data and the cutoff, of 561 eV, are the defaults of the DFT code."]}, "run_times": {"this_property": ["r²SCAN single point (6 atoms, 405 k-points, spin-polarised): 64 s on 4 vCPUs (Intel Xeon).", "NumPy and SciPy, dipolar sum over the spin density: 5 s on 4 vCPUs (Intel Xeon).", "r²SCAN single point with force-theorem magnetic anisotropy, continued from the converged state, 2 runs (6 atoms, 405 k-points, spin-polarised): 7.2 min (3,240-point k-mesh for the non-self-consistent bands) and 11 min (10,935-point k-mesh for the non-self-consistent bands) on 4 vCPUs (Intel Xeon).", "Together these used 76 vCPU-minutes."]}}